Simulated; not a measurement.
{"formula": "NbB", "space_group": "Cmcm", "property": "relaxed structure and ground state", "method": {"name": "LDA", "program": "dft", "in_general": "The crystal is relaxed with density functional theory in a plane-wave PAW code, using LDA, the local density approximation, with spin. DFT starts from a learned potential's guess (PET-MAD or PET-OMat) where that lies near the starting structure, and from the starting structure too where the guess goes far. A few collinear magnetic orders are tried wherever a moment survives, and the relaxation keeps the starting symmetry unless such an order lowers it. All this is at 0 K, for perfectly ordered crystals, without zero-point energy, spin–orbit coupling, a Hubbard U or long-range dispersion forces.", "caveats": ["Its PAW files were made for PBE, and in tests two programs' LDA formation energies typically differed by 0.01 eV per atom, and by 0.02 in oxides."]}, "values": {"volume_Å3_per_atom": 11.03, "density_g_per_cm3": 7.81, "formation_energy_eV_per_atom": -0.826, "band_gap_eV": 0.0, "magnetic_order": "none"}, "structure": {"cell": {"a": 3.259, "b": 8.644, "c": 3.132}, "sites": [["Nb", "4c", 0, 0.1455, 0.25], ["B", "4c", 0, 0.4419, 0.25]], "relaxed_in": "LDA", "starting_structure": "a measured one from the Crystallography Open Database", "before_relaxation": {"space_group": "Cmcm", "cell": {"a": 3.298, "b": 8.724, "c": 3.166}, "sites": [["Nb", "4c", 0, 0.146, 0.25], ["B", "4c", 0, 0.444, 0.25]]}}, "measured": ["Measured at an unlisted temperature: a = 3.298 Å, b = 8.724 Å and c = 3.166 Å (Acta Chemica Scandinavica, 1950; COD 1511254). The relaxed volume is 3.1% smaller. In the measured cell, the relaxed fractional coordinates put every atom within 0.02 Å of its measured place."], "notes_on_the_results": {"notes": ["Relaxed NbB: space group Cmcm, 4 atoms in the primitive cell, 11.03 Å³ per atom, 7.81 g/cm³", "Neighbours: Nb has 7 B (4 at 2.38, 2 at 2.40 and 1 at 2.56 Å) and 10 Nb at 2.89 to 3.26 Å. B has 2 B at 1.86 Å (115° apart) and 7 Nb (4 at 2.38, 2 at 2.40 and 1 at 2.56 Å).", "Formation energy: −0.826 eV per atom, from bcc Nb (space group Im-3m) and α-rhombohedral B (space group R-3m).", "Magnetism: no moments. No lower state came from starting with parallel spins.", "Band gap (LDA): none, so it is a metal. Its electrons could fill whole bands, but these overlap the next by at least 1.99 eV. The density of states at the Fermi level, averaged over about 0.1 eV, is 0.24 per eV per atom."]}, "run_times": {"this_calculation": ["LDA single point, 4 runs (4 atoms): from 2 s (200 k-points, spin-polarised) to 4 s (672 k-points, spin-polarised, light settings) on 4 vCPUs, summing to 10 s.", "LDA relaxation (4 atoms, 864 k-points, 7 steps): 10 s on 4 vCPUs (AMD EPYC).", "LDA relaxation (4 atoms, 4,800 k-points, 7 steps): 13 s on 16 vCPUs (AMD EPYC).", "LDA single point with band energies (4 atoms, 972 k-points, bands at 712 k-points): 6 s on 4 vCPUs (AMD EPYC).", "Together these used 5.2 vCPU-minutes."]}}